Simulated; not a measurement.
{"formula": "Rb3La2BiSe6", "space_group": "C2/m", "property": "spin–orbit splittings at the band edges", "method": {"name": "r²SCAN with spin–orbit coupling", "program": "dft", "known_error": "In our tests on 11 semiconductors with no atom heavier than tellurium, r²SCAN's split-off energies were typically 5% under the measured ones (in Carrier and Wei, arXiv:cond-mat/0403409), while its gaps are usually too narrow, and its spin splittings have had only one test against measurement (Sakano et al., arXiv:1205.3005)."}, "notes": ["The bands, and so the gap, were made self-consistent with spin–orbit coupling, with no atom moved.", "The crystal has an inversion, which with time reversal keeps every level twofold, so no band's spins are split.", "Coordinates of k are in the reciprocal axes of the conventional cell.", "The remaining notes are on the crystal's structure and ground state.", "Without spin–orbit coupling, the gap in r²SCAN+rVV10 of a compound of Pb, Bi or Po can be far wider than the real one, as it is in PbTe and Bi₂Te₃.", "With spin–orbit coupling a gap in r²SCAN+rVV10 is usually too narrow, so it needn't be nearer the real one than the gap without."], "structure": {"cell": {"a": 7.604, "b": 13.17, "c": 8.296, "beta": 107.8}, "sites": [["Rb", "2a", 0, 0, 0], ["Rb", "4g", 0, 0.3336, 0], ["La", "4h", 0, 0.1667, 0.5], ["Bi", "2d", 0, 0.5, 0.5], ["Se", "4i", 0.2394, 0, 0.7052], ["Se", "8j", 0.2329, 0.3355, 0.7052]], "relaxed_in": "r²SCAN+rVV10", "starting_structure": "a calculated one from the Alexandria database"}, "values": {"r²SCAN_gap_without_the_coupling_eV": 2.93, "r²SCAN_gap_with_the_coupling_eV": 2.38, "valence_top_at": "near k = (0.13, 0.29, −0.13)", "conduction_bottom_at": "near k = (0.29, 0.27, −0.19)", "valence_spin_splitting_meV": 0, "valence_spin_splitting_coefficient_α_eV_Å": 0, "conduction_spin_splitting_meV": 0, "conduction_spin_splitting_coefficient_α_eV_Å": 0}, "ground_state": {"method": "r²SCAN+rVV10", "program": "dft", "energy_above_hull_meV_per_atom": 2, "magnetic_order": "none"}, "notes_on_the_results": {"notes": ["Without the coupling, neither edge is a threefold level that lies clear of the other bands, so no split-off energy is given."]}, "run_times": {"this_property": ["r²SCAN single point, 2 runs (12 atoms): 17 s (100 k-points) and 20 s (3×3×3 k-mesh) on 4 vCPUs.", "r²SCAN single point with band energies, 2 runs (12 atoms, 3×3×3 k-mesh): 8 s (bands at 93 k-points) and 18 s (bands at 74 k-points) on 16 vCPUs (AMD EPYC).", "r²SCAN+SOC single point with band energies (12 atoms, 3×3×3 k-mesh, with a search for the band edges over many further k-points): 14 s on 16 vCPUs (AMD EPYC).", "Together these used 13 vCPU-minutes."]}}